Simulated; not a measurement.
{"formula": "Hg7InS6Cl5", "space_group": "P-1", "property": "relaxed structure and ground state", "method": {"name": "B3LYP", "program": "dft", "in_general": "The crystal is relaxed with density functional theory in a plane-wave PAW code, using B3LYP, a hybrid functional that was fitted to molecules, with a fifth of exact exchange, with spin. DFT starts from a learned potential's guess (PET-MAD or PET-OMat) where that lies near the starting structure, and from the starting structure too where the guess goes far. A few collinear magnetic orders are tried wherever a moment survives, and the relaxation keeps the starting symmetry unless such an order lowers it. All this is at 0 K, for perfectly ordered crystals, without zero-point energy, spin–orbit coupling, a Hubbard U or long-range dispersion forces. Here r²SCAN relaxes each crystal first and searches its magnetic orders. B3LYP then relaxes it again on a coarser k-mesh, and its energy is corrected to the usual mesh by the change that r²SCAN shows between the two. In HSE06, where we tested it, that leaves an error of about 2 meV per atom in an insulator, and up to 20 in a metal. Where both functionals give a crystal no moments and a gap of over 0.15 eV, and r²SCAN shows that the coarser mesh displaces its structure, that is corrected in the same way."}, "values": {"volume_Å3_per_atom": 29.83, "density_g_per_cm3": 5.53, "formation_energy_eV_per_atom": -0.471, "band_gap_eV": 2.65, "least_direct_gap_eV": 2.65, "magnetic_order": "none"}, "structure": {"cell": {"a": 7.823, "b": 11.36, "c": 14.46, "alpha": 111.17, "beta": 107.61, "gamma": 89.97}, "sites": [["Hg", "1a", 0, 0, 0], ["Hg", "1h", 0.5, 0.5, 0.5], ["Hg", "2i", 0.0466, 0.3993, 0.671], ["Hg", "2i", 0.2401, 0.3956, 0.9458], ["Hg", "2i", 0.2553, 0.1057, 0.5748], ["Hg", "2i", 0.3274, 0.7293, 0.9489], ["Hg", "2i", 0.3869, 0.969, 0.2258], ["Hg", "2i", 0.3708, 0.4506, 0.2262], ["In", "2i", 0.1045, 0.852, 0.6771], ["S", "2i", 0.0735, 0.5197, 0.8541], ["S", "2i", 0.1313, 0.2714, 0.5213], ["S", "2i", 0.1482, 0.8485, 0.0654], ["S", "2i", 0.3502, 0.6008, 0.3854], ["S", "2i", 0.3616, 0.2847, 0.0622], ["S", "2i", 0.3736, 0.9276, 0.6126], ["Cl", "2i", 0.0356, 0.9454, 0.3274], ["Cl", "2i", 0.1411, 0.204, 0.2577], ["Cl", "2i", 0.2343, 0.643, 0.6555], ["Cl", "2i", 0.3128, 0.9523, 0.8645], ["Cl", "2i", 0.5105, 0.3366, 0.8447]], "relaxed_in": "B3LYP", "starting_structure": "a measured one from the Crystallography Open Database", "before_relaxation": {"space_group": "P-1", "cell": {"a": 7.374, "b": 10.452, "c": 13.752, "alpha": 109.41, "beta": 105.26, "gamma": 93.75}, "sites": [["Hg", "1a", 0, 0, 0], ["Hg", "1h", 0.5, 0.5, 0.5], ["Hg", "2i", 0.0148, 0.3855, 0.6596], ["Hg", "2i", 0.2109, 0.3607, 0.9411], ["Hg", "2i", 0.2867, 0.1203, 0.5649], ["Hg", "2i", 0.3077, 0.7033, 0.9374], ["Hg", "2i", 0.3717, 0.9579, 0.2282], ["Hg", "2i", 0.3756, 0.4559, 0.2281], ["In", "2i", 0.1152, 0.8596, 0.675], ["S", "2i", 0.0421, 0.4943, 0.851], ["S", "2i", 0.1317, 0.2855, 0.5098], ["S", "2i", 0.1322, 0.8337, 0.0635], ["S", "2i", 0.3645, 0.6214, 0.3912], ["S", "2i", 0.3704, 0.2683, 0.071], ["S", "2i", 0.3945, 0.9292, 0.6024], ["Cl", "2i", 0.0248, 0.9227, 0.3256], ["Cl", "2i", 0.1414, 0.2077, 0.2518], ["Cl", "2i", 0.2512, 0.6418, 0.6649], ["Cl", "2i", 0.3202, 0.9719, 0.8652], ["Cl", "2i", 0.4873, 0.3219, 0.8307]]}}, "measured": ["Measured at an unlisted temperature: a = 7.374 Å, b = 10.452 Å, c = 13.752 Å, α = 109.41°, β = 105.26° and γ = 93.75° (Liu et al., Inorganic Chemistry, 2012; COD 4328966). The relaxed volume is 19.2% larger. In the measured cell, the relaxed fractional coordinates put the farthest atom 0.39 Å from its measured place. One Hg atom's nearest Cl in the measured crystal lies at 2.91 Å, and in the relaxed one those two lie 3.18 Å apart. Either the calculation or the measurement may be at fault, since published coordinates are often much less sure than the cell."], "notes_on_the_results": {"notes": ["Relaxed Hg₇InS₆Cl₅: space group P-1, 38 atoms in the primitive cell, 29.83 Å³ per atom, 5.53 g/cm³", "Neighbours: Hg1 and Hg2 have 2 S at 2.37 to 2.39 Å (180° apart). Hg3 has 3 S (1 at 2.42, 1 at 2.44 and 1 at 2.96 Å, the nearest two 159° apart) [HgS₃, flat, with angles of 89, 111 and 159°]. Hg4 and Hg8 have 2 S at 2.37 to 2.43 Å (167 to 174° apart) and 1 Cl at 2.87 to 3.18 Å [HgS₂Cl, flat, with angles of 91 to 174°; more Cl from 3.42 Å]. Hg5 has 2 S at 2.38 and 2.40 Å (175° apart) and 2 Cl at 3.17 and 3.26 Å [HgS₂Cl₂, with angles of 79 to 175°; 1 more Cl at 3.74 Å]. Hg6 has 3 S (1 at 2.49, 1 at 2.53 and 1 at 2.74 Å) and 2 Cl at 3.17 and 3.22 Å [1 more Cl at 3.82 Å]. Hg7 has 2 S at 2.39 and 2.41 Å (175° apart) and 3 Cl (2 at 3.27 and 1 at 3.42 Å) [1 more Cl at 3.54 Å]. In has 4 Cl (2 at 2.53, 1 at 2.55 and 1 at 2.56 Å) and 2 S at 2.74 and 2.79 Å [InCl₄S₂ octahedron, angles 86 to 96°]. S1 has 3 Hg (1 at 2.40, 1 at 2.44 and 1 at 2.74 Å, the nearest two 104° apart). S2 and S6 have 2 Hg at 2.38 to 2.42 Å (101 to 102° apart) and 1 In at 2.74 to 2.79 Å. S3 and S5 have 3 Hg at 2.39 to 2.53 Å. S4 has 3 Hg (2 at 2.37 and 1 at 2.96 Å, the nearest two 99° apart). Cl1 has 1 In at 2.56 Å and 2 Hg at 3.17 and 3.26 Å. Cl2 and Cl3 have 1 In at 2.53 to 2.55 Å. Cl4 has 1 In at 2.53 Å and 1 Hg at 3.17 Å (In–Cl–Hg 104°). Cl5 has 5 Hg at 2.87 to 3.47 Å. The shortest Hg–Hg distance is 3.60 Å.", "Formation energy: −0.471 eV per atom, from solid Hg (space group R-3m), tetragonal In (space group I4/mmm), orthorhombic S₈ (space group Fddd) and Cl₂ molecules.", "Magnetism: no moments.", "r²SCAN had relaxed the crystal to 26.19 Å³ per atom.", "Band gap (B3LYP): 2.65 eV, direct, at Γ. On this structure r²SCAN's gap is 1.72 eV, and direct."]}, "run_times": {"this_calculation": ["The learned potential PET-MAD, first guess at the structure, which DFT may not use (38 atoms): 15 s on 4 vCPUs (AMD EPYC).", "r²SCAN single point, 2 runs (38 atoms): 24 s (12 k-points, spin-polarised) and 77 s (45 k-points) on 16 vCPUs (Intel Xeon).", "r²SCAN single point (38 atoms, 6 k-points): 19 s on 4 vCPUs (AMD EPYC).", "r²SCAN relaxation, 2 runs (38 atoms): 52 s (45 k-points, 2 steps) and 58 s (12 k-points, 9 steps) on 16 vCPUs.", "B3LYP relaxation, 2 runs (38 atoms): 45 s (6 k-points, 2 steps) and 2.8 min (8 k-points, 10 steps) on 32 vCPUs (AMD EPYC).", "r²SCAN single point with band energies, 2 runs (38 atoms, 12 k-points): 33 s (bands at 7 k-points) and 52 s (bands at 76 k-points) on 16 vCPUs.", "B3LYP single point (38 atoms, 6 k-points): 30 s on 32 vCPUs (AMD EPYC).", "Together these used 3.5 vCPU-hours."]}}